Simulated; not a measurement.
{"formula": "HgAuAsS3", "space_group": "Cc", "property": "electric field gradients and quadrupole couplings", "method": {"name": "r²SCAN+rVV10", "program": "dft", "known_error": "These runs use's own PAW data, which differ from the ground state's."}, "notes": ["The gradients are for atoms at rest. Vzz is the tensor's principal value of largest size. A coupling is the size of eQVzz/h, for the isotope's tabulated quadrupole moment Q (Stone, IAEA, INDC(NDS)-0833, 2021). A site's number counts its element's sites in the structure's order.", "Spin–orbit coupling is left out, which can move the gradients at and beside Hg and Au. In our tests it moved some heavy elements' by next to nothing, and Bi's in Bi₂Se₃ by over half.", "We haven't compared a gradient at Hg with measurement, so the known error doesn't cover it.", "The remaining notes are on the crystal's structure and ground state.", "The gap in r²SCAN+rVV10 is typically 20 to 30% too narrow, by our tests."], "values": {"sites": {"Hg": {"Vzz_1e21_V_per_m2": -57.6, "asymmetry": 0.29, "isotope": "201Hg", "quadrupole_coupling_size_MHz": 539, "highest_NQR_line_MHz": 273}, "Au": {"Vzz_1e21_V_per_m2": -39.7, "asymmetry": 0.45, "Vzz_axis": "towards a neighbouring S", "isotope": "197Au", "quadrupole_coupling_size_MHz": 525, "highest_NQR_line_MHz": 271}, "As": {"Vzz_1e21_V_per_m2": -19.4, "asymmetry": 0.09, "isotope": "75As", "quadrupole_coupling_size_MHz": 146, "highest_NQR_line_MHz": 73.0}, "S1": {"Vzz_1e21_V_per_m2": -10.5, "asymmetry": 0.74, "isotope": "33S", "quadrupole_coupling_size_MHz": 17.6, "highest_NQR_line_MHz": 9.55}, "S2": {"Vzz_1e21_V_per_m2": -15.9, "asymmetry": 0.6, "isotope": "33S", "quadrupole_coupling_size_MHz": 26.7, "highest_NQR_line_MHz": 14.1}, "S3": {"Vzz_1e21_V_per_m2": -15.8, "asymmetry": 0.61, "isotope": "33S", "quadrupole_coupling_size_MHz": 26.6, "highest_NQR_line_MHz": 14.1}}}, "structure": {"cell": {"a": 6.616, "b": 11.397, "c": 7.818, "beta": 111.17}, "sites": [["Hg", "4a", 0, 0.1534, 0], ["Au", "4a", 0.0886, 0.4929, 0.5275], ["As", "4a", 0.4763, 0.3457, 0.9453], ["S", "4a", 0.114, 0.3863, 0.7923], ["S", "4a", 0.1183, -0.0011, 0.3483], ["S", "4a", 0.5264, 0.2133, 0.7459]], "relaxed_in": "r²SCAN+rVV10", "starting_structure": "a calculated one from the Alexandria database"}, "ground_state": {"method": "r²SCAN+rVV10", "program": "dft", "energy_above_hull_meV_per_atom": 43, "magnetic_order": "none"}, "notes_on_the_results": {"notes": ["By Löwdin's projections in the DFT code, Au's d orbitals hold 9.68 electrons, and dxy + dx²−y² − (dxz + dyz)/2 − dz² is +0.21, with z along the axis of Vzz. These counts move charge from anions to cations, so they compare only between sites with like neighbours, and to about 0.03 electron. A positive imbalance makes Vzz more positive, but uneven p orbitals, which aren't counted, often outweigh it.", "The gradient at Au is less sure than the known error says. Those of linear gold(I) were 11 to 38% too small, and those of square-planar gold(III) up to 1.9 mm/s off, most of all where the measured one is near zero."]}, "run_times": {"this_property": ["r²SCAN+rVV10 single point with electric field gradients (12 atoms, 180 k-points): 47 s on 4 vCPUs (Intel Xeon).", "r²SCAN+rVV10 single point (12 atoms, 180 k-points): 25 s on 16 vCPUs (Intel Xeon).", "Together these used 9.8 vCPU-minutes."]}}